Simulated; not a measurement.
{"formula": "FeGe(BO3)2", "space_group": "P-1", "property": "lattice thermal conductivity", "of": {"temperature_K": 300}, "method": {"name": "the phonons' Boltzmann equation with three-phonon, four-phonon and isotope scattering but none by spins, and wave-like tunnelling between branches, on forces from r²SCAN+U", "program": "The DFT code, phono3py 4.13 and FourPhonon 1.3, with our own scripts for the force constants", "known_error": "In our test of r²SCAN near 300 K on 44 crystals that are bonded in three dimensions, it lay typically 13% above single crystals' measured values and 50% above polycrystals', and one in ten was off by a factor of 2. None of those was a metal or a magnet, or held hydrogen."}, "notes": ["The conductivity is a mean over directions, for the perfect lattice as it is at 0 K, whether or not that survives to this temperature.", "The force constants were fitted to the forces in 70 randomly displaced supercells, with Born charges found by perturbation theory with PBEsol+U, on the crystal as relaxed in that, with a U of 3.5 eV on Fe.", "The forces are those of the antiferromagnetic state that was calculated, at 0 K. Heat that the spins carry is left out, and so is their scattering of phonons. That scattering would lower the lattice's part, above all where the spins are disordered. In our test at 300 K, MnF₂, MnO and MnTe, and NiO and Fe₂O₃ with a U, came out at 0.7 to 1.4 times their measured conductivities, but Cr₂O₃ at 3.4 times.", "The strongest bonds set the cubic forces' share, which says little of a loosely held atom.", "The carriers' medians are weighted by the heat that each mode carries, and that of the free path needn't be the product of the other two. These medians follow whichever modes still carry the heat, so more scattering can raise them.", "Branches are counted from the lowest at each wavevector.", "The phonons' mesh has 1,089 wavevectors, and a listed mode's share of the heat is that of all its equivalent wavevectors together. The modes nearest Γ also stand for the longer waves that the mesh misses, so their shares, and those of the lowest frequencies, depend on the mesh.", "Tunnelling between branches is in the conductivity, and is left out of the shares of the heat and of the medians.", "The grains' walls are taken to scatter every phonon. The values by axis within one grain include tunnelling.", "The crystal is taken as perfectly ordered, and any mixing of its elements on one kind of site, as in a solid solution, would usually lower the conductivity, and greatly if their masses differ widely.", "An element's sites are numbered in the order in which the structure lists them.", "The heat capacity and the diffusivity too are the vibrations' alone.", "Wavevectors q are in the reciprocal axes of the conventional cell.", "The remaining notes are on the crystal's structure and ground state.", "The crystal's structure is within 0.1 Å of space group R-3.", "In our tests on oxides, the gap in r²SCAN with a U missed measured ones by 0.5 eV on average, and was about as often too wide as too narrow.", "r²SCAN+U can choose the wrong magnetic order, or give one to a crystal that really has none.", "With a U, an order of the d orbitals can distort a crystal far more than it really does."], "caution": "Some of these results are doubtful; see the notes after them.", "values": {"conductivity_W_per_m_K": 16, "conductivity_by_axis_W_per_m_K": {"a": 18, "b": 18, "c": 12}, "principal_conductivities_W_per_m_K": [11, 18, 18], "isotopically_pure_conductivity_W_per_m_K": 16, "conductivity_in_100_nm_grains_W_per_m_K": 10, "conductivity_by_axis_within_one_100_nm_grain_W_per_m_K": {"a": 12, "b": 12, "c": 7.6}, "frequency_below_which_heat_is_carried_in_100_nm_grains_cm-1": {"50%": 130, "90%": 311}, "percent_of_heat_by_the_lowest_three_branches_in_100_nm_grains": 73, "lattice_thermal_diffusivity_mm2_per_s": 5.6, "isochoric_heat_capacity_MJ_per_m3_K": 2.81, "heat_carriers": {"median_free_path_nm": 42, "median_speed_km_per_s": 4.4, "median_lifetime_ps": 9.0, "percent_of_heat_capacity_that_carries_half_the_heat": 1.3}, "frequency_below_which_heat_is_carried_cm-1": {"50%": 107, "90%": 251}, "percent_of_heat_by_frequency_cm-1": {"0 to 50": 11, "50 to 100": 33, "100 to 150": 31, "150 to 200": 10, "200 to 250": 5, "250 to 300": 3, "300 to 350": 3, "over 350": 4}, "percent_of_heat_by_branch": {"1": 24, "2": 30, "3": 28, "4": 3, "5": 3, "6": 2, "7 to 30": 10}, "modes_that_carry_the_most_heat": [{"branch": 3, "at": "q = (0, 0, 1/9)", "equivalent_wavevectors": 2, "frequency_cm-1": 53, "speed_km_per_s": 6.8, "lifetime_ps": 78, "percent_of_heat": 3.5}, {"branch": 3, "at": "q = (1/11, −1/11, 0)", "equivalent_wavevectors": 2, "frequency_cm-1": 72, "speed_km_per_s": 9.1, "lifetime_ps": 22, "percent_of_heat": 1.8}, {"branch": 3, "at": "q = (1/11, 0, 0)", "equivalent_wavevectors": 2, "frequency_cm-1": 72, "speed_km_per_s": 8.7, "lifetime_ps": 24, "percent_of_heat": 1.7}, {"branch": 3, "at": "q = (0, 1/11, 0)", "equivalent_wavevectors": 2, "frequency_cm-1": 72, "speed_km_per_s": 9.0, "lifetime_ps": 21, "percent_of_heat": 1.7}, {"branch": 2, "at": "q = (1/11, 0, −1/9)", "equivalent_wavevectors": 2, "frequency_cm-1": 40, "speed_km_per_s": 5.0, "lifetime_ps": 66, "percent_of_heat": 1.6}, {"branch": 2, "at": "q = (0, 1/11, 0)", "equivalent_wavevectors": 2, "frequency_cm-1": 40, "speed_km_per_s": 5.2, "lifetime_ps": 59, "percent_of_heat": 1.6}, {"branch": 2, "at": "q = (1/11, −1/11, 0)", "equivalent_wavevectors": 2, "frequency_cm-1": 39, "speed_km_per_s": 5.1, "lifetime_ps": 55, "percent_of_heat": 1.4}, {"branch": 3, "at": "q = (0, 1/11, −1/9)", "equivalent_wavevectors": 2, "frequency_cm-1": 73, "speed_km_per_s": 8.3, "lifetime_ps": 21, "percent_of_heat": 1.4}], "heat_capacity_weighted_anharmonic_linewidth_percent_of_frequency": 0.93, "cubic_forces_at_classical_thermal_displacements_percent_of_harmonic": 12, "four_phonon_percent_of_heat_carrying_phonons_scattering": 4, "tunnelling_percent_of_conductivity": 2}, "structure": {"cell": {"a": 4.593, "b": 4.599, "c": 5.547, "alpha": 90.24, "beta": 114.19, "gamma": 119.76}, "sites": [["Fe", "1a", 0, 0, 0], ["Ge", "1g", 0, 0.5, 0.5], ["B", "2i", 0.48, 0.2399, 0.7214], ["O", "2i", 0.1995, 0.9318, 0.7286], ["O", "2i", 0.2049, 0.7321, 0.273], ["O", "2i", 0.4559, 0.526, 0.727]], "relaxed_in": "r²SCAN+U (U = 2.5 eV on Fe)", "starting_structure": "a calculated one from the Alexandria database"}, "ground_state": {"method": "r²SCAN+U", "program": "dft", "energy_above_hull_meV_per_atom": 0, "magnetic_order": "antiferromagnetic"}, "notes_on_the_results": {"notes": ["Those differ slightly, which adds to the error of any difference between the runs, and can by itself fail a check.", "The direction of the lowest principal value lies 2° from the normal to a and b.", "The conductivity would be 4% higher without four-phonon scattering, and 1% higher in the relaxation-time approximation.", "Our own correction for the longest sound waves, which phono3py's mesh samples poorly, gives 12% of the conductivity.", "By the fitted force constants, the lowest optical mode at Γ is 200 cm⁻¹, moving the atoms mostly along b, with 71% of its kinetic energy on Fe, 15% on O and 13% on Ge; and the lowest mode of the waves that double the cell, at q = (0, 0, 1/2), is 94 cm⁻¹, moving the atoms mostly along b, with 47% of its kinetic energy on O (16% on O3 and 15% on O1), 42% on Ge and 11% on B. A mode can be low because its atoms are heavy, so these shares needn't show which atom is held most loosely.", "A separate calculation of its harmonic spectrum, by frozen waves, found no imaginary mode at its own wavevectors.", "The remaining notes are on the crystal's structure and ground state.", "The crystal's relaxation began in space group R-3 with 10 atoms in the primitive cell, and didn't keep that symmetry."]}, "run_times": {"this_property": ["Drawing of randomly displaced supercells: 3 s on 4 vCPUs (AMD EPYC).", "r²SCAN+U single point, 57 runs (spin-polarised): from 27 s (60 atoms, 6 k-points) to 5.7 min (100 atoms, 12 k-points) on 16 vCPUs, summing to 1.8 h.", "r²SCAN+U single point, with its SCF unconverged, 5 runs (100 atoms, spin-polarised): from 7.8 min (2×2×2 k-mesh) to 18 min (12 k-points) on 16 vCPUs (AMD EPYC), summing to 59 min.", "r²SCAN+U single point, 5 runs (100 atoms, spin-polarised): from 17 min to 32 min (both of those: 2×2×2 k-mesh) on 32 vCPUs, summing to 2.0 h.", "r²SCAN+U single point, 12 runs (spin-polarised): from 7.9 min (60 atoms, 6 k-points) to 33 min (100 atoms, 4 k-points) on 16 vCPUs (AMD EPYC), summing to 4.5 h.", "PBEsol+U single point, 4 runs (20 atoms, spin-polarised): from 9 s (32 k-points, light settings) to 27 s (60 k-points) on 4 vCPUs (AMD EPYC), summing to 59 s.", "PBEsol+U single point (20 atoms, 224 k-points, spin-polarised): 17 s on 16 vCPUs (AMD EPYC).", "PBEsol+U search for the lowest filling of the orbitals, 2 runs (20 atoms, 18 k-points, spin-polarised, light settings): 6 to 32 s each on 4 vCPUs (AMD EPYC).", "PBEsol+U relaxation (20 atoms, 60 k-points, spin-polarised, 5 steps): 12 s on 16 vCPUs (AMD EPYC).", "PBEsol+U single point with band energies, 2 runs (20 atoms, 224 k-points, spin-polarised): 18 s (bands at 29 k-points) and 28 s (bands at 199 k-points) on 16 vCPUs (AMD EPYC).", "PBEsol+U DFPT permittivity and Born charges with their ground state (20 atoms, 90 k-points, further k-points of its own for the field's response, spin-polarised): 93 s on 16 vCPUs (AMD EPYC).", "phono3py and FourPhonon, phonon Boltzmann transport with three-phonon scattering and randomly sampled four-phonon processes, after a fit of force constants to given forces (10 atoms, 1,089 three-phonon q-points): 14 min on 16 vCPUs (AMD EPYC).", "Together these used 186 vCPU-hours."]}}